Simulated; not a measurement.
{"formula": "CuGa3P2Se2", "space_group": "P-4m2", "property": "surface energy and band edges", "of": {"face": "(1 1 4)", "termination": "CuGa3P2Se2, with CuGa3P2Se2 at 1.96 Å beneath it as cut"}, "method": {"name": "r²SCAN on a slab, with HSE06 for the band edges that are marked so", "program": "dft", "known_error": "In our tests on ten faces, ionisation energies were on average 0.4 eV off in HSE06 and 0.8 in r²SCAN, and up to 1.1 and 1.7 too low (MgO), and seven faces' affinities 0.3 and 0.4 eV off on average, and up to 0.9 and 1.2; the surface energy is untested."}, "notes": ["The cut breaks 4.7 Ga–P (2.36 to 2.37 Å), 2.3 Cu–Se (2.39 Å) and 2.3 Ga–Se (2.44 Å) bonds per nm², for the two new faces together.", "The slab is bare and stoichiometric. A learned potential (PET-OMat) chose its cut and starting positions, from which r²SCAN relaxed it, with its middle held. A reconstruction may have been missed.", "The remaining notes are on the crystal's structure and ground state.", "r²SCAN puts Cu's and Ag's filled d levels too high, so such a compound's gap is typically 0.6 to 1.1 eV too narrow, and can close."], "values": {"surface_energy_J_per_m2": 0.66, "ionisation_energy_eV": 4.89, "electron_affinity_eV": 4.04, "ionisation_energy_hse06_eV": 5.41, "electron_affinity_hse06_eV": 3.84, "gap_at_face_eV": 0.85, "tensile_surface_stress_averaged_over_directions_N_per_m": 0.6, "outer_atoms_move_out_from_slab_middle_A": {"Ga": -0.47, "P": 0.16, "Se": {"least": 0.08, "greatest": 0.38}, "Cu": -0.51}}, "structure": {"cell": {"a": 3.884, "c": 11.143}, "sites": [["Cu", "1a", 0, 0, 0], ["Ga", "1d", 0, 0, 0.5], ["Ga", "2f", 0.5, 0.5, 0.2578], ["P", "2g", 0, 0.5, 0.3783], ["Se", "2g", 0, 0.5, 0.8745]], "relaxed_in": "r²SCAN", "starting_structure": "a calculated one, made by putting other elements into a structure from the Materials Project or the Crystallography Open Database and relaxing it with the learned potential PET-OMat", "slab": {"atoms": 72, "thickness_A": 17.6, "surface_cell": {"a": 5.49, "b": 15.65, "gamma": 90.0}}}, "ground_state": {"method": "r²SCAN", "program": "dft", "energy_above_hull_meV_per_atom": 8, "magnetic_order": "none"}, "run_times": {"this_property": ["The learned potential PET-OMat, first guess at the structure, which DFT may not use (8 atoms): 9 s on 4 vCPUs (Intel Xeon).", "The learned potential PET-OMat, screening and relaxations of candidate slabs, 2 runs (at most 128 atoms): 35 s (1 face) and 2.9 min (14 faces) on 16 vCPUs (Intel Xeon).", "r²SCAN relaxation in a fixed cell, 4 runs (cell with vacuum): from 12 s (16 atoms, 25 k-points, 4 steps) to 2.5 min (72 atoms, 10 k-points, 5 steps) on 16 vCPUs (AMD EPYC), summing to 4.1 min.", "r²SCAN single point, 4 runs: from 10 s (16 atoms, 9 k-points, cell with vacuum) to 25 s (8 atoms, 216 k-points) on 4 vCPUs (AMD EPYC), summing to 81 s.", "r²SCAN single point, 4 runs (cell with vacuum): from 19 s (32 atoms, 36 k-points) to 1.9 min (72 atoms, 12 k-points) on 16 vCPUs (AMD EPYC), summing to 3.5 min.", "r²SCAN single point with band energies, 2 runs (cell with vacuum): 27 s (32 atoms, 36 k-points, bands at 17 k-points) and 3.5 min (72 atoms, 12 k-points, bands at 18 k-points) on 16 vCPUs (AMD EPYC).", "r²SCAN single point with band energies, 2 runs (8 atoms, bands at 1 k-point): 10 s (147 k-points) and 12 s (128 k-points) on 4 vCPUs (AMD EPYC).", "HSE06 single point with band energies (8 atoms, 147 k-points, bands at 3 k-points): 45 s on 16 vCPUs (AMD EPYC).", "HSE06 single point (16 atoms, 9 k-points, cell with vacuum): 97 s on 16 vCPUs (AMD EPYC).", "HSE06 single point (48 atoms, 6 k-points, cell with vacuum): 36 min on 32 vCPUs (AMD EPYC).", "Together these used 24 vCPU-hours.", "These runs were for 2 cuts of its faces together."]}}